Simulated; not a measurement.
{"fragment": "CH3CH2CH2C", "formula": "C4H7", "face": "Ru(10-11)", "about": "Part of a network of reactions for the thermal atomic layer deposition of Ru on itself. The slab was cut from the crystal at rev-vdW-DF2's lattice (a = 2.711, c = 4.276 Å), and is 6.5 Å thick, with its lowest 50% of atoms held. In rev-vdW-DF2 its surface energy is 10% above that of the lowest face that was tried, (0001). In rev-vdW-DF2's tests of this slab with Cl, CO and an adatom, a finer k-mesh than the energies' moved an energy of adsorption by up to 0.02 eV (1.0%), a wider cell (where the site was the same) by 0.008 eV (0.4%), and more held layers by 0.09 eV (4.8%), where the percentages are of those energies' mean size.", "method": "Plane-wave PAW DFT. rev-vdW-DF2 made the structures and vibrations, from starts that learned potentials proposed, and r²SCAN+rVV10, optB88-vdW and RPBE are single points on those structures. optB88-vdW is close kin to rev-vdW-DF2, so their agreement shows little, and RPBE has no dispersion, so it binds large fragments too weakly. A star marks what is adsorbed. Each fragment is alone in its cell on a clean face, where a film that grows is crowded and rough. Energies are electronic, with no zero-point energy unless they say so. The slab is Ru56, with its lowest 28 atoms held, in a cell of 0.93 nm² by 25 Å, with a dipole correction. Its k-mesh is 2×2 shifted for structures and 3×3 for energies, which are extrapolated from a Gaussian smearing of 0.2 eV. Each energy had a search for lower electronic states. rev-vdW-DF2's also tested for a magnet, and the other methods have spin only where it found one. Free molecules and solids were relaxed in rev-vdW-DF2 too, in cells and meshes of their own, and each method has one cutoff for them and the slab. Atoms count as bonded within 1.22 times the sum of their covalent radii plus 0.1 Å, and hollows of different stacking aren't told apart. Wavenumbers are with the slab held still, so by the reduced mass the stretch of a bond to one of its atoms is too low, by up to about half where that atom is much the lighter.", "search": "The learned potential PET-MAD relaxed 112 starts, which were made by docking it at random sites. It then tried 64 changes to the lowest. Another learned potential relaxed 144 more starts. DFT relaxed 4 of the proposed structures.", "known_errors": ["Against 9 binding energies of H, O and small molecules on Ru, Rh and Ir, derived from measurements, the mean absolute error was 0.33 eV (29% of the mean size) in rev-vdW-DF2, 0.49 (43%) in r²SCAN+rVV10, 0.33 (29%) in optB88-vdW and 0.29 (25%) in RPBE. In rev-vdW-DF2, all of them were too strong. RPBE's error is mostly that of NH₃ and two alkanes, which it binds too weakly or not at all. In rev-vdW-DF2, 7 differences between them of over 0.2 eV (0.61 on average) were 25% off, and 100% had the right sign. So rev-vdW-DF2 missed our pass mark (0.2 eV and 25%, with differences under 50% off and 85% right in sign). Trends between faces are barely tested. No measured case had a halogen, a precursor or a large ligand, or was on Mo or a compound.", "A random 75 early fragments were searched again, about three times as hard and from another seed. In rev-vdW-DF2 that found a state over 0.1 eV lower (3% of a mean formation energy) in 6 of them, by at most 0.8 eV. The larger ones among them had had about 50 to 65 starts on PET-MAD, where later ones have 112."], "formation_energy_eV": {"reaction": "4 CH4(g) → CH3CH2CH2C* + 4.5 H2(g)", "rev-vdW-DF2": 1.49, "r²SCAN+rVV10": 1.66, "optB88-vdW": 1.56, "RPBE": 2.92, "range": "1.43 eV, 75% of their mean size (0.17 eV without RPBE)", "signs": "agree"}, "in_rev-vdW-DF2": {"bonded": "C to 4 Ru", "bonds_to_the_slab_Å": {"C1–Ru(s)": [2.13, 2.13, 2.16, 2.17]}, "own_bonds_Å": {"C1–C2": 1.53, "C2–C5": 1.53, "C5–C8": 1.52}, "bader_charge_e": -0.52, "bader_charges_e": {"C1": -0.6, "C2": 0.04, "C5": 0.06, "C8": 0.01}, "work_function_eV": {"clean": 5.2, "with_it": 4.54}, "d_band_centre_of_the_bonded_atoms_when_clean_eV": -1.38, "largest_move_of_a_slab_atom_Å": 0.07, "wavenumbers_cm-1": "43 85 109 137 201 276 331 382 407 544 738 825 852 941 1024 1035 1054 1190 1213 1276 1305 1343 1379 1385 1423 1428 2665 2855 2912 2923 2953 2967 3012", "poses_and_their_eV_above_it_on_the_structures_mesh": [["C to 4 Ru", 0.0], ["C to 4 Ru", 0.04], ["C to 4 Ru", 0.05]], "structure_Å": "C1 0.00 0.00 0.91; C2 0.12 0.17 2.42; H3 1.05 0.73 2.63; H4 -0.71 0.82 2.78; C5 0.11 -1.13 3.22; H6 0.90 -1.80 2.84; H7 0.37 -0.90 4.27; C8 -1.23 -1.84 3.18; H9 -1.23 -2.78 3.75; H10 -1.50 -2.15 2.13; H11 -2.05 -1.20 3.54; Ru(s) 1.28 1.31 -0.24; Ru(s) 1.28 -1.34 -0.23; Ru(s) -1.38 1.36 0.03; Ru(s) -1.37 -1.39 0.06"}, "run_times": ["a search for a fragment's poses with the learned potential PET-MAD (67 atoms): 528 s on 16 vCPUs (Intel Xeon).", "relaxations with a learned potential, and not DFT (67 atoms): 25 s on one shared H100.", "rev-vdW-DF2 relaxation of a slab, 5 runs (56 to 67 atoms): 27 to 348 s each on 16 vCPUs (AMD EPYC, Intel Xeon).", "rev-vdW-DF2 single point on a slab, with a search for lower electronic states, 3 runs (56 to 67 atoms): 19 to 386 s each on 16 vCPUs (AMD EPYC).", "r²SCAN+rVV10 single point on a slab, with a search for lower electronic states, 2 runs (56 to 67 atoms): 107 to 487 s each on 16 vCPUs (AMD EPYC, Intel Xeon).", "optB88-vdW single point on a slab, with a search for lower electronic states, 2 runs (56 to 67 atoms): 52 to 68 s each on 16 vCPUs (AMD EPYC, Intel Xeon).", "RPBE single point on a slab, with a search for lower electronic states, 2 runs (56 to 67 atoms): 29 to 44 s each on 16 vCPUs (AMD EPYC, Intel Xeon).", "rev-vdW-DF2 force constants of an adsorbate by finite differences in the DFT code, 2 runs (67 atoms): 451 to 831 s each on 16 vCPUs (AMD EPYC, Intel Xeon)."]}